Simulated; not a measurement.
{"formula": "Ca3Ag4Sn4", "space_group": "Immm", "property": "orbital make-up of the electronic states", "method": {"name": "r²SCAN, with Löwdin's projections of the states", "program": "our DFT code", "known_error": "In our tests on 61 crystals, our DFT code and VASP agreed within 0.05 eV on a centre and 1 point on a share nine times in ten, but another choice of orbitals often changes a share by 10 to 60% of itself, and typically moves a centre by 0.1 eV, or by 0.3 for an early metal's d and 0.7 for a metal's p."}, "notes": ["Our DFT code projects the states on free atoms' orbitals, made orthogonal by Löwdin's method, and our own script averages over energy, so counts and shares are approximate.", "A shell's centre is the mean energy of the middle 80% of its filled states, over all its element's atoms, and its marks are the means around their 10% and 90% points. Its count includes its share of the bonds, so a formally empty shell has one too.", "Energies are from the Fermi level, and states are counted down to −12 eV, or −17 for Sn 5s and Sn 5p. A shell may have gaps between its marks, so its centre is a mean and needn't be a level. Weight in a distant band can pull a mark far out, and the centre too.", "Densities of states are of both spins, and are converged to about 5%, except beside narrow peaks and in dips. Those at the Fermi level are averaged over about 0.1 eV, so beside a steep edge they take in its tail.", "The rest of the states lies in shells that aren't named, such as most elements' outer s, or in no orbital, as between the atoms. Most metals' empty p shells aren't projected on, so their neighbours' counts and shares take in part of that weight.", "The empty d shell of Ca is projected on for the shares, and not for the counts.", "The d shell of Ca is wide enough to take in part of the neighbours' states, so its weight at the Fermi level can be too high.", "These states are calculated without spin–orbit coupling, which would split Sn 5p.", "The remaining notes are on the crystal's structure and ground state.", "r²SCAN puts grey tin, the reference for Sn, about 0.1 eV per atom too far below white tin, the metal (against the real difference in Mehl et al., arXiv:2010.07168). So a metal's formation energy can be about 0.1 eV too high for each Sn atom, as our fit to measured intermetallics also finds, with a wide scatter. That changes its energy above the hull only where elemental Sn is a competing phase."], "values": {"filled_shells": {"Ag 4d": {"electrons_per_atom": 9.8, "centre_eV": -5.16, "lower_mark_eV": -5.7, "upper_mark_eV": -4.2}, "Sn 5s": {"electrons_per_atom": 1.6, "centre_eV": -7.61, "lower_mark_eV": -9.2, "upper_mark_eV": -3.0}, "Sn 5p": {"electrons_per_atom": 3.5, "centre_eV": -2.5, "lower_mark_eV": -5.7, "upper_mark_eV": -0.6}}, "states_at_the_fermi_level_per_eV_per_atom": 0.25, "mean_states_per_eV_per_atom_in_ranges_from_the_fermi_level": {"−1.5 to 0 eV": 0.39, "−0.3 to 0 eV": 0.27, "0 to 0.3 eV": 0.28, "0 to 1.5 eV": 0.38}, "shares_at_the_fermi_level_percent": {"Sn 5p": 52, "Ca 3d": 25, "Ag 4d": 6, "Sn 5s": 4, "the rest": 13}, "states_at_the_fermi_level_per_eV_per_atom_of_its_element": {"Ca 3d": 0.23, "Ag 4d": 0.044, "Sn 5s": 0.025, "Sn 5p": 0.36}}, "structure": {"cell": {"a": 3.749, "b": 4.806, "c": 29.499}, "sites": [["Ca", "2a", 0, 0, 0], ["Ca", "4j", 0.5, 0, 0.3558], ["Ag", "4i", 0, 0, 0.2615], ["Ag", "4j", 0.5, 0, 0.094], ["Sn", "4i", 0, 0, 0.4506], ["Sn", "4j", 0.5, 0, 0.1872]], "relaxed_in": "r²SCAN", "starting_structure": "a calculated one from the Alexandria database"}, "ground_state": {"method": "r²SCAN", "program": "our DFT code", "energy_above_hull_meV_per_atom": 37, "magnetic_order": "none"}, "notes_on_the_results": {"notes": ["Within 1.5 eV of the Fermi level the density of states, per eV and atom and averaged over about 0.1 eV, is highest (0.52) at −1.45 eV. Within 1.5 eV of the Fermi level it is lowest (0.25) at the Fermi level."]}, "run_times": {"this_property": ["Our DFT code, r²SCAN single point with density of states, 2 runs (11 atoms, 10×10×10 k-mesh, 18×18×18 k-mesh for the density of states): 1.9 min each on 16 vCPUs (AMD EPYC).", "Of these, the runs added for the analysis of the shells (methods run: r²SCAN) used 30 vCPU-minutes.", "Of these, the runs added for the analysis of the Fermi level (methods run: r²SCAN) used 31 vCPU-minutes.", "A calculation may also rest on runs that weren't added for it."]}}